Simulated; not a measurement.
{"formula": "CsLaP4O12", "space_group": "P2_1", "property": "relaxed structure and ground state", "method": {"name": "r²SCAN", "program": "ABINIT 10.8.3", "in_general": "The crystal is relaxed with density functional theory in ABINIT, a plane-wave PAW code, using r²SCAN, a meta-GGA functional, with spin. DFT starts from a learned potential's guess (PET-MAD or PET-OMat) where that lies near the starting structure, and from the starting structure too where the guess goes far. A few collinear magnetic orders are tried wherever a moment survives, and the relaxation keeps the starting symmetry unless such an order lowers it. All this is at 0 K, for perfectly ordered crystals, without zero-point energy, spin–orbit coupling, a Hubbard U or long-range dispersion forces. ABINIT's PAW files are the JTH set, which was made with PBE.", "caveats": ["With this program's PAW files, the formation energies of some oxides, nitrides and fluorides lay 0.04 to 0.07 eV per atom from another program's in tests."]}, "values": {"volume_Å3_per_atom": 16.59, "density_g_per_cm3": 3.27, "formation_energy_eV_per_atom": -2.63, "band_gap_eV": 6.08, "least_direct_gap_eV": 6.08, "magnetic_order": "none"}, "structure": {"cell": {"a": 7.273, "b": 9.354, "c": 8.898, "beta": 99.42}, "sites": [["Cs", "2a", 0.173, 0.0022, 0.1778], ["La", "2a", 0.2969, 0.8369, 0.6976], ["P", "2a", 0.1484, 0.4616, 0.544], ["P", "2a", 0.1959, 0.41, 0.2279], ["P", "2a", 0.4156, 0.6113, 0.0725], ["P", "2a", 0.4395, 0.2292, 0.6262], ["O", "2a", 0.0035, 0.8674, 0.816], ["O", "2a", 0.0357, 0.8889, 0.4901], ["O", "2a", 0.1611, 0.597, 0.6322], ["O", "2a", 0.2284, 0.4914, 0.3894], ["O", "2a", 0.2292, 0.5384, 0.1162], ["O", "2a", 0.2918, 0.353, 0.6397], ["O", "2a", 0.3447, 0.3, 0.231], ["O", "2a", 0.3473, 0.0882, 0.5928], ["O", "2a", 0.3552, 0.6833, 0.9249], ["O", "2a", 0.4239, 0.7831, 0.4679], ["O", "2a", 0.4272, 0.0071, 0.9101], ["O", "2a", 0.4559, 0.7345, 0.1991]], "relaxed_in": "r²SCAN", "starting_structure": "a measured one from the Crystallography Open Database", "before_relaxation": {"space_group": "P2_1", "cell": {"a": 7.218, "b": 9.254, "c": 8.864, "beta": 99.38}, "sites": [["Cs", "2a", 0.174, 0, 0.1749], ["La", "2a", 0.2978, 0.8346, 0.6973], ["P", "2a", 0.1474, 0.459, 0.544], ["P", "2a", 0.1946, 0.411, 0.2282], ["P", "2a", 0.4168, 0.6121, 0.0731], ["P", "2a", 0.4393, 0.2267, 0.6251], ["O", "2a", 0.005, 0.8675, 0.8175], ["O", "2a", 0.0374, 0.8892, 0.489], ["O", "2a", 0.1624, 0.5924, 0.6349], ["O", "2a", 0.2231, 0.4913, 0.3886], ["O", "2a", 0.2305, 0.54, 0.117], ["O", "2a", 0.2875, 0.3465, 0.6333], ["O", "2a", 0.3433, 0.3007, 0.2329], ["O", "2a", 0.3521, 0.0841, 0.5941], ["O", "2a", 0.3567, 0.6851, 0.9257], ["O", "2a", 0.423, 0.7828, 0.4651], ["O", "2a", 0.4263, 0.0062, 0.9106], ["O", "2a", 0.4607, 0.7361, 0.1993]]}}, "measured": ["Measured at an unlisted temperature: a = 7.218 Å, b = 9.254 Å, c = 8.864 Å and β = 99.38° (Sun et al., Acta Crystallographica E, 2004; COD 2203259). The relaxed volume is 2.2% larger. In the measured cell, the relaxed fractional coordinates put every atom within 0.08 Å of its measured place."], "notes_on_the_results": {"notes": ["Relaxed CsLaP₄O₁₂: space group P2_1, 36 atoms in the primitive cell, 16.59 Å³ per atom, 3.27 g/cm³", "Neighbours: Cs has 10 O at 3.06 to 3.79 Å [3 more O at 4.06 to 4.16 Å]. La has 8 O at 2.43 to 2.60 Å. P1, P2, P3 and P4 have 4 O at 1.48 to 1.62 Å. O1 has 1 P at 1.49 Å, 1 La at 2.55 Å and 2 Cs at 3.49 and 3.65 Å. O2, O3, O7 and O11 have 1 P at 1.49 Å, 1 La at 2.47 to 2.60 Å and 1 Cs at 3.06 to 3.30 Å. O4 and O6 have 2 P at 1.60 to 1.61 Å (132 to 144° apart). O5 and O12 have 2 P at 1.60 to 1.62 Å (131 to 133° apart) and 1 Cs at 3.23 to 3.61 Å. O8 and O10 have 1 P at 1.49 Å, 1 La at 2.43 to 2.58 Å and 1 Cs at 3.56 to 3.79 Å. O9 has 1 P at 1.48 Å and 1 La at 2.46 Å. The shortest Cs–P distance is 3.69 Å.", "Formation energy: −2.630 eV per atom, from bcc Cs (space group Im-3m), double hcp La (space group P6_3/mmc), black P (space group Cmce; measured enthalpies usually start from red P or else from white P, which lies higher) and O₂ molecules.", "Magnetism: no moments survive from a start with parallel spins.", "Band gap (r²SCAN): 6.08 eV, direct, at Γ. The valence bands are as high at a point near k = (0.24, 0.22, 0.2), to within 0.01 eV. Here k is in the reciprocal axes of the conventional cell."]}, "run_times": {"this_calculation": ["The learned potential PET-MAD, first guess at the structure, which DFT may not use (36 atoms): 20 s on 4 vCPUs (AMD EPYC).", "ABINIT, r²SCAN single point, 2 runs (36 atoms): 16 min (40 k-points) and 23 min (12 k-points, spin-polarised, light settings) on 16 vCPUs.", "The learned potential PET-OMat, finite-difference Hessian to precondition DFT's relaxation (36 atoms): 28 s on 4 vCPUs (Intel Xeon).", "ABINIT, r²SCAN relaxation (36 atoms, 12 k-points, 5 steps): 67 min on 16 vCPUs (AMD EPYC).", "ABINIT, r²SCAN single point with band energies (36 atoms, 16 k-points, bands at 89 k-points): 26 min on 16 vCPUs (Intel Xeon).", "Together these used 35 vCPU-hours."]}}